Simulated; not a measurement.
{"formula": "Pd8AuGa2", "space_group": "Immm", "property": "electric field gradients and quadrupole couplings", "method": {"name": "r²SCAN", "program": "our DFT code", "known_error": "These runs use's own PAW data, which differ from the ground state's."}, "notes": ["The gradients are for atoms at rest. Vzz is the tensor's principal value of largest size. A coupling is the size of eQVzz/h, for the isotope's tabulated quadrupole moment Q (Stone, IAEA, INDC(NDS)-0833, 2021). A site's number counts its element's sites in the structure's order.", "Spin–orbit coupling is left out, which can move the gradients at and beside Au. In our tests it moved some heavy elements' by next to nothing, and Bi's in Bi₂Se₃ by over half."], "caution": "Some of these results are doubtful; see the notes after them.", "structure": {"cell": {"a": 4.047, "b": 6.912, "c": 12.071}, "sites": [["Pd", "4g", 0, 0.3048, 0], ["Pd", "4i", 0, 0, 0.1529], ["Pd", "8l", 0, 0.2186, 0.339], ["Au", "2b", 0, 0.5, 0.5], ["Ga", "4j", 0.5, 0, 0.3088]], "relaxed_in": "r²SCAN", "starting_structure": "a calculated one from the Alexandria database"}, "values": {"sites": {"Pd1": {"Vzz_1e21_V_per_m2": -2.6, "asymmetry": 0.48, "isotope": "105Pd", "quadrupole_coupling_size_MHz": 41.5, "highest_NQR_line_MHz": 12.0}, "Pd2": {"Vzz_1e21_V_per_m2": -1.58, "asymmetry": 0.24, "isotope": "105Pd", "quadrupole_coupling_size_MHz": 25.2, "highest_NQR_line_MHz": 7.48}, "Pd3": {"Vzz_1e21_V_per_m2": -3.02, "asymmetry": 0.84, "isotope": "105Pd", "quadrupole_coupling_size_MHz": 48.1, "highest_NQR_line_MHz": 13.1}, "Au": {"Vzz_1e21_V_per_m2": 3.64, "asymmetry": 0.57, "Vzz_axis": "along b", "isotope": "197Au", "quadrupole_coupling_size_MHz": 48.1, "highest_NQR_line_MHz": 25.3}, "Ga": {"Vzz_1e21_V_per_m2": -3.19, "asymmetry": 0.45, "isotope": "69Ga", "quadrupole_coupling_size_MHz": 13.2, "highest_NQR_line_MHz": 6.81}}}, "ground_state": {"method": "r²SCAN", "program": "our DFT code", "energy_above_hull_meV_per_atom": 25, "magnetic_order": "none"}, "notes_on_the_results": {"notes": ["By Löwdin's projections in our DFT code, Au's d orbitals hold 9.68 electrons, and dxy + dx²−y² − (dxz + dyz)/2 − dz² is +0.01, with z along the axis of Vzz. These counts move charge from anions to cations, so they compare only between sites with like neighbours, and to about 0.03 electron. A positive imbalance makes Vzz more positive, but uneven p orbitals, which aren't counted, often outweigh it.", "The gradient at Pd1, Pd2 and Pd3 is what is left of large parts that cancel. In our repeats of gradients over 0.3 × 10²¹ V/m² that passed our other checks, our DFT code's and VASP's sizes differed by over a quarter at 3 of 36 sites of Pd.", "The gradient at Au is less sure than the known error says. Those of linear gold(I) were 11 to 38% too small, and those of square-planar gold(III) up to 1.9 mm/s off, most of all where the measured one is near zero.", "At Pd1, Pd2, Pd3 and Ga, a coarser mesh of k-points may change the gradient by up to a quarter, or by 0.04 × 10²¹ V/m² where it is small.", "Where the asymmetry is near 1, Vzz's sign and axis say little.", "The remaining notes are on the crystal's structure and ground state.", "Another structure of this formula, one from Alexandria in space group C2/m, lies 17 meV per atom below the crystal."]}, "run_times": {"this_property": ["Our DFT code, r²SCAN single point with electric field gradients (11 atoms, 1,152 k-points): 2.8 min on 4 vCPUs (Intel Xeon).", "Our DFT code, r²SCAN single point with electric field gradients on a coarser k-mesh as a check (11 atoms, 480 k-points): 70 s on 4 vCPUs (Intel Xeon).", "Our DFT code, r²SCAN single point (11 atoms, 480 k-points): 40 s on 4 vCPUs (Intel Xeon).", "Together these used 18 vCPU-minutes."]}}